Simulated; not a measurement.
{"formula": "ScTaSi2O8", "space_group": "I-4m2", "property": "dielectric response", "method": {"name": "r²SCAN perturbation theory, at 0 K", "program": "dft", "known_error": "In our tests against measurements, in r²SCAN, electronic permittivities under 5, in transition metals' compounds, were typically 10% off (4 crystals), and static ones under 20 were 4% off (85, mostly measured at room temperature)."}, "notes": ["The indices and the reflectance, at normal incidence, hold well below the gap and above the vibrations, and the polarisability is by Clausius and Mossotti's relation. A single permittivity is a mean over directions, and the single index and the reflectance follow from the mean electronic permittivity. The principal indices are listed lowest first, and the birefringence is their spread.", "Tensors have x along a and y in the plane of a and b, and a Born tensor is that of the atom at its site's listed position, with a row for each direction of the field. An element's sites are numbered in the structure's order.", "The listed frequencies are harmonic, at Γ and transverse, with each degenerate set given once. Stability away from Γ wasn't calculated.", "The static permittivity is for a cell that keeps its shape, so it leaves out any part from a piezoelectric strain.", "The values leave out spin–orbit coupling.", "The remaining notes are on the crystal's structure and ground state.", "In a wide-gap oxide of Ti, V, Nb, Ta, Mo or W, the gap in r²SCAN is typically 0 to 15% below the measured edge of absorption, by our tests."], "structure": {"cell": {"a": 6.485, "c": 5.909}, "sites": [["Sc", "2a", 0, 0, 0], ["Ta", "2c", 0, 0.5, 0.25], ["Si", "2b", 0, 0, 0.5], ["Si", "2d", 0, 0.5, 0.75], ["O", "8i", 0.1928, 0, 0.6751], ["O", "8i", 0.3187, 0, 0.0613]], "relaxed_in": "r²SCAN", "starting_structure": "a calculated one from the Alexandria database"}, "values": {"static_permittivity": 13.2, "electronic_permittivity": 4.05, "ionic_permittivity": 9.11, "refractive_index": 2.01, "principal_refractive_indices": [1.991, 1.991, 2.051], "birefringence": 0.061, "reflectance_below_the_gap": 0.113, "electronic_polarisability_Å3_per_formula_unit": 14.9, "static_permittivity_tensor": [[13.2, 0, 0], [0, 13.2, 0], [0, 0, 13.0]], "electronic_permittivity_tensor": [[3.96, 0, 0], [0, 3.96, 0], [0, 0, 4.21]], "born_charges_e": [{"site": "Sc", "mean": 3.97, "tensor": [[4.32, 0, 0], [0, 4.32, 0], [0, 0, 3.28]]}, {"site": "Ta", "mean": 6.12, "tensor": [[6.31, 0, 0], [0, 6.31, 0], [0, 0, 5.74]]}, {"site": "Si1", "mean": 4.02, "tensor": [[3.91, 0, 0], [0, 3.91, 0], [0, 0, 4.24]]}, {"site": "Si2", "mean": 3.38, "tensor": [[2.71, 0, 0], [0, 2.71, 0], [0, 0, 4.72]]}, {"site": "O1", "mean": -2.3, "tensor": [[-3.68, 0, -0.69], [0, -1.24, 0], [-0.46, 0, -1.99]]}, {"site": "O2", "mean": -2.07, "tensor": [[-2.6, 0, -0.07], [0, -1.1, 0], [0.07, 0, -2.5]]}], "infrared_active_frequencies_cm-1": [210, 214, 214, 275, 313, 381, 387, 414, 432, 551, 599, 644, 869, 937, 958, 1048], "permittivity_that_each_adds": [0.12, 0.11, 0.15, 4.4, 2.34, 0.33, 0.17, 0.0, 0.05, 0.0, 0.12, 0.06, 0.96, 0.0, 0.23, 0.07], "other_optical_frequencies_cm-1": [142, 267, 271, 427, 427, 574, 953, 993], "highest_polar_longitudinal_frequency_cm-1": 1120}, "ground_state": {"method": "r²SCAN", "program": "dft", "energy_above_hull_meV_per_atom": 35, "magnetic_order": "none"}, "notes_on_the_results": {"notes": ["Of the 9.11 that the ions add to the mean permittivity, 4.40 comes from the vibration at 275 cm⁻¹ (kinetic energy 55% O, 22% Sc and 14% Ta), 2.34 from that at 313 cm⁻¹ (53% O, 34% Sc and 11% Ta) and 0.96 from that at 869 cm⁻¹ (63% O and 37% Si). The lowest vibration that adds 0.1 or more is at 210 cm⁻¹ (46% Sc and 43% Ta), and adds 0.12. The polar vibrations' mean frequency, weighted by what each adds and taken over inverse squares, is 308 cm⁻¹.", "The lowest optical vibration's kinetic energy is 100% O, and the highest one's 64% O and 36% Si."]}, "run_times": {"this_property": ["r²SCAN DFPT Γ-point phonons, permittivity and Born charges with their ground state (12 atoms, 72 k-points, further k-points of its own for the field's response): 15 s on 16 vCPUs (AMD EPYC)."]}}